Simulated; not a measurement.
{"formula": "Ca3In2Ga2", "space_group": "C2/m", "property": "electric field gradients and quadrupole couplings", "method": {"name": "r²SCAN", "program": "dft", "known_error": "In our tests on 74 crystals, 83 quadrupole couplings of various elements lay typically 10% from the measured ones, and within 25% four times in five, though small ones can be far off."}, "notes": ["The gradients are for atoms at rest. Vzz is the tensor's principal value of largest size. A coupling is the size of eQVzz/h, for the isotope's tabulated quadrupole moment Q (Stone, IAEA, INDC(NDS)-0833, 2021). A site's number counts its element's sites in the structure's order.", "Spin–orbit coupling is left out, which can move the gradients at and beside In. In our tests it moved some heavy elements' by next to nothing, and Bi's in Bi₂Se₃ by over half."], "caution": "Some of these results are doubtful; see the notes after them.", "values": {"sites": {"Ca1": {"Vzz_1e21_V_per_m2": 0.94, "asymmetry": 0.79, "isotope": "43Ca", "quadrupole_coupling_size_MHz": 0.924, "highest_NQR_line_MHz": 0.185}, "Ca2": {"Vzz_1e21_V_per_m2": -0.95, "asymmetry": 0.89, "isotope": "43Ca", "quadrupole_coupling_size_MHz": 0.94, "highest_NQR_line_MHz": 0.184}, "In": {"Vzz_1e21_V_per_m2": -12.2, "asymmetry": 0.88, "isotope": "115In", "quadrupole_coupling_size_MHz": 228, "highest_NQR_line_MHz": 35.5}, "Ga": {"Vzz_1e21_V_per_m2": 5.2, "asymmetry": 0.61, "Vzz_axis": "at 81° to its shortest bond (to Ga)", "isotope": "69Ga", "quadrupole_coupling_size_MHz": 21.5, "highest_NQR_line_MHz": 11.4}}}, "structure": {"cell": {"a": 11.784, "b": 4.158, "c": 8.496, "beta": 114.11}, "sites": [["Ca", "2a", 0, 0, 0], ["Ca", "4i", 0.1932, 0, 0.6551], ["In", "4i", 0.4699, 0, 0.6617], ["Ga", "4i", 0.3044, 0, 0.063]], "relaxed_in": "r²SCAN", "starting_structure": "a calculated one from the Alexandria database"}, "ground_state": {"method": "r²SCAN", "program": "dft", "energy_above_hull_meV_per_atom": 28, "magnetic_order": "none"}, "notes_on_the_results": {"notes": ["By Löwdin's projections, Ga's p orbital along the axis of Vzz holds 0.86 electrons, and the two across it 0.82 each on average. These counts move charge from anions to cations, so they compare only between sites with like neighbours, and to about 0.03 electron. In our tests an imbalance of under 0.2 electron followed the gradient poorly.", "At Ca1, Ca2 and In, a coarser mesh of k-points may change the gradient by up to a quarter, or by 0.04 × 10²¹ V/m² where it is small.", "Where the asymmetry is near 1, Vzz's sign and axis say little."]}, "run_times": {"this_property": ["r²SCAN single point with electric field gradients, 2 runs (7 atoms): 14 s (960 k-points) and 22 s (2,160 k-points) on 16 vCPUs (AMD EPYC).", "r²SCAN single point (7 atoms, 480 k-points): 13 s on 16 vCPUs (AMD EPYC).", "Together these used 13 vCPU-minutes."]}}